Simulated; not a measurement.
{"formula": "Ti5As3", "space_group": "P6_3/mcm", "property": "relaxed structure and formation energy", "method": {"name": "r²SCAN", "program": "dft", "known_error": "On compounds other than oxides and halides in our tests, it missed measured formation enthalpies by 0.06 eV per atom and volumes by 1.6% on average. Its competing phases and elements may have used any of our builds. Put on one zero, their energies agreed within 0.13 meV per atom in nine of ten, but about one magnetic run in fifty ended in another state."}, "notes": ["A learned potential took the relaxation's first steps, and DFT finished it. No distortion of lower symmetry was looked for, except any that an order of spins or orbitals brings, so the crystal may be unstable against one.", "The hull is built from a list of measured and predicted phases of these elements, in the same method. Most of those were relaxed by a learned potential and then loosely by DFT, which in a few left the potential's cell as it was.", "In our tests the cohesive energies of 22 transition metals missed by 0.4 eV per atom on average, and a compound carries its elements' errors in proportion.", "The states at the Fermi level are averaged over about 0.1 eV.", "A label such as Ti1 counts that element's sites, in the structure's order.", "The formation energy is relative to ω-Ti (lower in r²SCAN than its usual form) and black As (not its usual form).", "The relaxed crystal is itself among the listed phases, one from the Materials Project."], "caution": "Some of these results are doubtful; see the notes after them.", "values": {"formation_energy_eV_per_atom": -0.964, "energy_above_hull_meV_per_atom": 38, "cohesive_energy_eV_per_atom": 4.97, "band_gap_eV": 0.0, "states_at_fermi_level_per_eV_per_atom": 0.66, "unenhanced_sommerfeld_coefficient_mJ_per_K2_per_mol_of_atoms": 1.56, "density_g_per_cm3": 6.07, "volume_Å3_per_atom": 15.86, "magnetic_order": "ferromagnetic", "kind_of_order_is_decided_in_this_method": false, "net_moment_μB_per_formula_unit": 1.44, "dimensions_of_bonding": 3, "is_polar": false, "nearest_neighbours_Å": {"Ti–As": 2.55, "Ti–Ti": 2.58}, "neighbours": {"Ti1": "8 Ti (2 at 2.58 and 6 at 3.11 Å) and 6 As at 2.68 Å [TiAs₆ octahedron, angles 72 to 99°]", "Ti2": "5 As (2 at 2.55, 1 at 2.70 and 2 at 2.75 Å) and 10 Ti (4 at 3.11, 4 at 3.24 and 2 at 3.37 Å)", "As": "9 Ti at 2.55 to 2.75 Å"}, "lowest_mixture_of_other_formulas": [{"formula": "Ti12As7", "space_group": "P-6", "share_of_atoms": 0.792, "formation_energy_eV_per_atom": -0.997, "structure_is_from": "our own calculations"}, {"formula": "Ti3As2", "space_group": "Pnma", "share_of_atoms": 0.208, "formation_energy_eV_per_atom": -1.021, "structure_is_by_analogy": true}], "energy_above_that_mixture_meV_per_atom": 38}, "structure": {"cell": {"a": 7.53, "c": 5.168}, "sites": [["Ti", "4d", "1/3", "2/3", 0], ["Ti", "6g", 0.2586, 0, 0.25], ["As", "6g", 0.6175, 0, 0.25]], "relaxed_in": "r²SCAN", "before_relaxation": {"source": "a calculated one from the Materials Project", "space_group": "P6_3/mcm", "cell": {"a": 7.56, "c": 5.197}, "sites": [["Ti", "4d", "1/3", "2/3", 0], ["Ti", "6g", 0.2553, 0, 0.25], ["As", "6g", 0.6149, 0, 0.25]]}}, "notes_on_the_results": {"notes": ["Through its 6 As, Ti1 shares faces with 8 Ti, edges with 3 Ti, and corners with 18 Ti (Ti–As–Ti 124 to 142°). Through its 5 As, Ti2 shares faces with 4 Ti, edges with 6 Ti, and corners with 16 Ti (Ti–As–Ti 83 to 142°).", "Another structure of this formula, one from the Materials Project in space group Pnma, lies 14 meV per atom below the crystal. That structure has a formation energy of −0.978 eV per atom and 16.0 Å³ per atom, and is listed with 32 atoms in its primitive cell. On its own mesh of k-points, that structure's gap is zero in r²SCAN. The Materials Project or the COD lists a sample in that space group.", "The magnetic order is undecided, since the lowest states are too close to rank with confidence. DFT often gives a metal weak moments that the real one lacks, so this one's may not be real."]}, "run_times": {"relaxation_and_ground_state": ["The learned potential PET-MAD, first guess at the structure, which DFT may not use (16 atoms): 10 s on 4 vCPUs (AMD EPYC).", "r²SCAN single point, 3 runs (16 atoms, spin-polarised): from 10 s (45 k-points) to 37 s (480 k-points) on 4 vCPUs, summing to 80 s.", "r²SCAN relaxation (16 atoms, 175 k-points, spin-polarised, 5 steps): 1.8 min on 4 vCPUs (Intel Xeon Platinum 8259CL).", "r²SCAN relaxation (32 atoms, 240 k-points, spin-polarised, 4 steps): 2.4 min on 16 vCPUs (AMD EPYC).", "r²SCAN single point, 2 runs (16 atoms, 216 k-points, light settings): 19 s and 34 s (spin-polarised) on 4 vCPUs (Intel Xeon).", "r²SCAN single point, 9 runs (spin-polarised): from 11 s (16 atoms, 288 k-points, light settings) to 74 s (32 atoms, 108 k-points, light settings) on 16 vCPUs, summing to 6.6 min.", "r²SCAN single point (16 atoms, 216 k-points, spin-polarised, light settings): 6.3 min on 4 vCPUs (Intel Xeon).", "r²SCAN single point, 2 runs (spin-polarised, light settings): 3.7 min (16 atoms, 216 k-points) and 5.0 min (32 atoms, 144 k-points) on 16 vCPUs (Intel Xeon).", "r²SCAN single point with band energies (16 atoms, 480 k-points, bands at 104 k-points, spin-polarised): 39 s on 16 vCPUs (AMD EPYC).", "Together these used 5.6 vCPU-hours."]}}